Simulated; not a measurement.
{"formula": "Y2RuIrGe2", "space_group": "Pmc2_1", "property": "relaxed structure and formation energy", "method": {"name": "r²SCAN", "program": "dft", "known_error": "On alloys and other crystals with few anions or none in our tests, it missed measured formation enthalpies by 0.05 eV per atom and volumes by 1.5% on average. Its competing phases and elements may have used any of our builds. Put on one zero, their energies agreed within 0.13 meV per atom in nine of ten, but about one magnetic run in fifty ended in another state."}, "notes": ["A learned potential took the relaxation's first steps, and DFT finished it. No distortion of lower symmetry was looked for, except any that an order of spins or orbitals brings, so the crystal may be unstable against one.", "The values with spin–orbit coupling rest on a further run, with no atom moved. All the others leave it out.", "The hull is built from a list of measured and predicted phases of these elements, in the same method. Most of those were relaxed by a learned potential and then loosely by DFT, which in a few left the potential's cell as it was.", "In our tests the cohesive energies of 22 transition metals missed by 0.4 eV per atom on average, and a compound carries its elements' errors in proportion.", "The states at the Fermi level are averaged over about 0.1 eV.", "A label such as Y1 counts that element's sites, in the structure's order.", "The formation energy is relative to hcp Y (ferromagnetic in r²SCAN, unlike the real metal; the moments lower that metal by about 40 meV per Y atom), hcp Ru, fcc Ir and diamond Ge.", "Our list of phases has no other structure of this formula, so none was compared."], "values": {"formation_energy_eV_per_atom": -0.898, "energy_above_hull_meV_per_atom": 15, "cohesive_energy_eV_per_atom": 5.8, "band_gap_eV": 0.0, "states_at_fermi_level_per_eV_per_atom": 0.44, "unenhanced_sommerfeld_coefficient_mJ_per_K2_per_mol_of_atoms": 1.03, "density_g_per_cm3": 9.14, "volume_Å3_per_atom": 18.66, "magnetic_order": "none", "formation_energy_with_spin_orbit_eV_per_atom": -0.895, "band_gap_with_spin_orbit_eV": 0.0, "states_at_fermi_level_with_spin_orbit_per_eV_per_atom": 0.44, "dimensions_of_bonding": 3, "is_polar": true, "nearest_neighbours_Å": {"Ru–Ge": 2.51, "Ir–Ge": 2.54, "Y–Ru": 2.96, "Y–Ir": 2.98}, "neighbours": {"Y1": "2 Ru at 2.96 and 3.02 Å, 4 Ir (2 at 3.02 and 2 at 3.39 Å), 6 Ge at 3.03 to 3.40 Å and 4 Y (2 at 3.57 and 2 at 3.59 Å)", "Y2": "2 Ir at 2.98 and 3.00 Å, 6 Ge at 2.99 to 3.35 Å, 4 Ru (2 at 3.02 and 2 at 3.42 Å) and 4 Y (2 at 3.57 and 2 at 3.59 Å)", "Ru": "4 Ge (1 at 2.51, 2 at 2.53 and 1 at 2.60 Å), 6 Y (1 at 2.96, 3 at 3.02 and 2 at 3.42 Å) and 2 Ir at 3.21 Å", "Ir": "4 Ge (1 at 2.54, 2 at 2.55 and 1 at 2.63 Å), 6 Y (4 at 2.98 to 3.02 and 2 at 3.39 Å) and 2 Ru at 3.21 Å", "Ge1": "2 Ru at 2.51 and 2.60 Å, 2 Ir at 2.55 Å and 6 Y at 2.99 to 3.40 Å", "Ge2": "2 Ru at 2.53 Å, 2 Ir at 2.54 and 2.63 Å and 6 Y (2 at 3.03, 3 at 3.04 and 1 at 3.35 Å)"}, "shortest_distances_of_other_pairs_Å": {"Ge–Ge": 3.92}, "lowest_mixture_of_other_formulas": [{"formula": "YIrGe", "space_group": "Pnma", "share_of_atoms": 0.5, "formation_energy_eV_per_atom": -1.017, "structure_is_from": "the Materials Project"}, {"formula": "YRuGe", "space_group": "I4/mmm", "share_of_atoms": 0.5, "formation_energy_eV_per_atom": -0.809, "structure_is_from": "OQMD"}], "energy_above_that_mixture_meV_per_atom": 15}, "structure": {"cell": {"a": 4.352, "b": 7.381, "c": 6.97}, "sites": [["Y", "2a", 0, 0.059, 0], ["Y", "2b", 0.5, 0.4415, 0.0129], ["Ru", "2a", 0, 0.312, 0.66], ["Ir", "2b", 0.5, 0.186, 0.3481], ["Ge", "2a", 0, 0.3622, 0.3035], ["Ge", "2b", 0.5, 0.1452, 0.7105]], "relaxed_in": "r²SCAN", "before_relaxation": {"source": "a guess, made by putting other elements into another crystal's structure, and relaxing or resizing it with learned potentials", "space_group": "Pmc2_1", "cell": {"a": 4.312, "b": 7.472, "c": 6.94}, "sites": [["Y", "2a", 0, 0.0577, 0], ["Y", "2b", 0.5, 0.4429, 0.0025], ["Ru", "2a", 0, 0.3124, 0.6557], ["Ir", "2b", 0.5, 0.1865, 0.3425], ["Ge", "2a", 0, 0.3617, 0.2964], ["Ge", "2b", 0.5, 0.1446, 0.7063]]}}, "notes_on_the_results": {"notes": ["The relaxed crystal is itself among the listed phases, one built by analogy with a form of Ce₂RhIrGe₂.", "No lower state came from starting with parallel or opposed spins."]}, "run_times": {"relaxation_and_ground_state": ["The learned potential PET-MAD, first guess at the structure, which DFT may not use (12 atoms): 13 s on 4 vCPUs (AMD EPYC).", "r²SCAN single point, 6 runs (12 atoms): from 20 s (144 k-points, light settings) to 36 s (144 k-points, spin-polarised, light settings) on 4 vCPUs (AMD EPYC), summing to 2.9 min.", "r²SCAN single point, 6 runs: from 11 s (12 atoms, 400 k-points) to 31 s (24 atoms, 80 k-points, spin-polarised, light settings) on 16 vCPUs (AMD EPYC), summing to 2.3 min.", "r²SCAN relaxation (12 atoms, 168 k-points, 6 steps): 21 s on 16 vCPUs (AMD EPYC).", "r²SCAN single point with band energies (12 atoms, 192 k-points, bands at 198 k-points): 24 s on 16 vCPUs (AMD EPYC).", "r²SCAN single point with density of states (12 atoms, 108 k-points, 864-point k-mesh for the density of states): 12 s on 16 vCPUs (AMD EPYC).", "r²SCAN+SOC single point with density of states (12 atoms, 108 k-points, 864-point k-mesh for the density of states): 56 s on 16 vCPUs (AMD EPYC).", "Together these used 79 vCPU-minutes."]}}